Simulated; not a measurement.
{"formula": "Nb3SIBr6", "space_group": "P3m1", "property": "one free layer's structure and bands, and the energy to peel it off the crystal", "method": {"name": "r²SCAN+rVV10", "program": "dft", "known_error": "In our tests its exfoliation energies lay within the wide scatter of measurements for three crystals and 35% under the one measurement for a fourth, the gaps of 11 monolayers were on average a fifth narrower than tunnelling spectra give on a substrate (which itself narrows them), and the ionisation energies of three dichalcogenides were within 0.15 eV of the usual values on a substrate, so that with the narrow gaps their affinities came out 0.4 to 0.6 eV too large, while wide-gap BN's ionisation energy was 1.5 eV too small."}, "notes": ["A layer's two faces differ, and the crystal's layers all point one way, so the free layer's energy includes that of the field across it, which the crystal lacks.", "The layer is polar, so its ionisation energies and affinities are for its lower face and then its upper one, by the heights in its structure.", "The layer's values leave out spin–orbit coupling, which can narrow a gap by several tenths of an eV, and move its edges, where they have I states.", "The shortest contact between the crystal's layers is S–Br.", "The layer was relaxed with about 14 Å of vacuum between its images, keeping its symmetry, and wasn't tested for distortions or unstable vibrations. Its cell is converged to about 0.3% by its stress, with any steps made between relaxations in fixed cells.", "The space group and the ground state are the bulk crystal's, as are the sizes of the errors in the later notes, though their warnings about the method hold for the layer too."], "caution": "Some of these results are doubtful; see the notes after them.", "structure": {"free_layer": {"layer_group_in_its_standard_setting": "p3m1", "cell": {"a": 7.209, "b": 7.209, "gamma": 120.0}, "columns": ["element", "x", "y", "height_Å"], "atoms": [["Nb", 0.2663, 0.1331, 0.018], ["Nb", 0.8669, 0.1331, 0.018], ["Nb", 0.8669, 0.7337, 0.018], ["S", 0.0, 0.0, -1.717], ["I", 0.6667, 0.3333, 1.647], ["Br", 0.0028, 0.5014, -1.376], ["Br", 0.4986, 0.5014, -1.376], ["Br", 0.4986, 0.9972, -1.376], ["Br", 0.1673, 0.3345, 1.717], ["Br", 0.1673, 0.8327, 1.717], ["Br", 0.6655, 0.8327, 1.717]], "relaxed_in": "r²SCAN+rVV10"}, "bulk_crystal": {"cell": {"a": 7.209, "c": 6.353}, "sites": [["Nb", "3d", 0.133, 0.867, 0], ["S", "1a", 0, 0, 0.2734], ["I", "1b", "1/3", "2/3", 0.7482], ["Br", "3d", 0.5016, 0.4984, 0.2224], ["Br", "3d", 0.8325, 0.1675, 0.735]], "relaxed_in": "r²SCAN+rVV10", "starting_structure": "a calculated one, made by putting other elements into a structure from the Materials Project or the Crystallography Open Database and relaxing it with the learned potential PET-OMat"}}, "values": {"exfoliation_energy_meV_per_Å2": 18.6, "exfoliation_energy_meV_per_atom": 76, "layer_band_gap_eV": 1.0, "layer_gap_is_direct": true, "layer_valence_top_at": "M", "layer_conduction_bottom_at": "M", "layer_ionisation_energy_eV": [6.23, 5.17], "layer_electron_affinity_eV": [5.23, 4.17], "layer_step_in_vacuum_level_eV": 1.06, "layer_magnetic_order": "none", "layer_thickness_between_outermost_nuclei_Å": 3.43, "layer_strain_when_freed_percent": 0.0, "layer_spacing_in_the_crystal_Å": 6.35, "shortest_contact_between_layers_Å": 3.6}, "ground_state": {"method": "r²SCAN+rVV10", "program": "dft", "energy_above_hull_meV_per_atom": 3, "magnetic_order": "none"}, "notes_on_the_results": {"notes": ["Where the edges lie is less sure than the gap, since other valleys may come close.", "The layer's gap in HSE06 isn't given, since that is set up only for a layer with a gap of its own whose two faces' vacuum levels differ by under 0.5 eV.", "In the DFT code's r²SCAN+rVV10, with no dipole correction, the layer's gap is 1.00 eV with spin–orbit coupling and 1.00 eV without. Without the dipole correction, the field of the layer's images can move both these results, so neither can be set against the 1.00 eV that it has with that correction.", "The gap with spin–orbit coupling isn't given as a value, since its run lacks a dipole correction.", "The remaining notes are on the crystal's structure and ground state.", "At its size, the gap in r²SCAN+rVV10 is typically 20 to 40% too narrow, by our tests, and can be under half the real one."]}, "run_times": {"this_property": ["r²SCAN+rVV10 single point, 7 runs (11 atoms): from 18 s (16 k-points, cell with vacuum) to 34 s (150 k-points) on 4 vCPUs (Intel Xeon), summing to 2.9 min.", "r²SCAN+rVV10 single point, 4 runs (11 atoms, 150 k-points): 6 to 16 s each on 16 vCPUs, summing to 44 s.", "r²SCAN+rVV10 relaxation in a fixed cell, 2 runs (11 atoms, 25 k-points, cell with vacuum): 10 s (6 steps) and 13 s (5 steps) on 16 vCPUs (Intel Xeon).", "r²SCAN+rVV10 single point with band energies, 4 runs (11 atoms, 16 k-points, cell with vacuum): from 12 s (bands at 33 k-points) to 19 s (bands at 26 k-points) on 16 vCPUs, summing to 57 s.", "r²SCAN+rVV10+SOC single point with band energies (11 atoms, 36 k-points, bands at 10 k-points, cell with vacuum): 32 s on 16 vCPUs (Intel Xeon).", "Together these used 53 vCPU-minutes."]}}